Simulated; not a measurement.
{"formula": "Mg2Ni2Cu", "space_group": "P4/mbm", "property": "relaxed structure and formation energy", "method": {"name": "r²SCAN", "program": "dft", "known_error": "On alloys and other crystals with few anions or none in our tests, it missed measured formation enthalpies by 0.05 eV per atom and volumes by 1.5% on average. Its competing phases and elements may have used any of our builds. Put on one zero, their energies agreed within 0.13 meV per atom in nine of ten, but about one magnetic run in fifty ended in another state."}, "notes": ["A learned potential took the relaxation's first steps, and DFT finished it. No distortion of lower symmetry was looked for, except any that an order of spins or orbitals brings, so the crystal may be unstable against one.", "The hull is built from a list of measured and predicted phases of these elements, in the same method. Most of those were relaxed by a learned potential and then loosely by DFT, which in a few left the potential's cell as it was.", "In our tests the cohesive energies of 22 transition metals missed by 0.4 eV per atom on average, and a compound carries its elements' errors in proportion.", "The states at the Fermi level are averaged over about 0.1 eV.", "The formation energy is relative to hcp Mg, ferromagnetic fcc Ni and fcc Cu.", "Our list of phases has no other structure of this formula, so none was compared."], "values": {"formation_energy_eV_per_atom": -0.049, "energy_above_hull_meV_per_atom": 97, "cohesive_energy_eV_per_atom": 3.37, "band_gap_eV": 0.0, "states_at_fermi_level_per_eV_per_atom": 0.25, "unenhanced_sommerfeld_coefficient_mJ_per_K2_per_mol_of_atoms": 0.6, "density_g_per_cm3": 5.35, "volume_Å3_per_atom": 14.25, "magnetic_order": "none", "dimensions_of_bonding": 3, "is_polar": false, "nearest_neighbours_Å": {"Ni–Ni": 2.24, "Ni–Cu": 2.37, "Mg–Ni": 2.56}, "neighbours": {"Mg": "6 Ni (2 at 2.56 and 4 at 2.69 Å), 4 Cu at 2.96 Å and 5 Mg (1 at 2.97 and 4 at 3.17 Å)", "Ni": "1 Ni at 2.24 Å, 2 Cu at 2.37 Å and 6 Mg (2 at 2.56 and 4 at 2.69 Å)", "Cu": "4 Ni at 2.37 Å and 8 Mg at 2.96 Å [cuboctahedron]"}, "shortest_distances_of_other_pairs_Å": {"Cu–Cu": 3.88}, "lowest_mixture_of_other_formulas": [{"formula": "MgNi2", "space_group": "P6_3/mmc", "share_of_atoms": 0.467, "formation_energy_eV_per_atom": -0.167, "structure_is_from": "the Materials Project"}, {"formula": "Mg2NiCu3", "space_group": "R-3m", "share_of_atoms": 0.333, "formation_energy_eV_per_atom": -0.137, "structure_is_from": "Alexandria"}, {"formula": "Mg4NiCu", "space_group": "P6_222", "share_of_atoms": 0.2, "formation_energy_eV_per_atom": -0.113, "structure_is_from": "the Materials Project"}], "energy_above_that_mixture_meV_per_atom": 97}, "structure": {"cell": {"a": 6.058, "c": 3.883}, "sites": [["Mg", "4g", 0.1736, 0.6736, 0], ["Ni", "4h", 0.3691, 0.8691, 0.5], ["Cu", "2b", 0, 0, 0.5]], "relaxed_in": "r²SCAN", "before_relaxation": {"source": "a calculated one from the Alexandria database", "space_group": "P4/mbm", "cell": {"a": 6.149, "c": 3.883}, "sites": [["Mg", "4g", 0.1726, 0.6726, 0], ["Ni", "4h", 0.3685, 0.8685, 0.5], ["Cu", "2b", 0, 0, 0.5]]}}, "notes_on_the_results": {"notes": ["No lower state came from starting with parallel spins."]}, "run_times": {"relaxation_and_ground_state": ["The learned potential PET-OMat, first guess at the structure, which DFT may not use (10 atoms): 10 s on 4 vCPUs (AMD EPYC).", "r²SCAN single point, 5 runs (10 atoms): from 12 s (216 k-points, light settings) to 29 s (576 k-points) on 4 vCPUs (Intel Xeon), summing to 1.8 min.", "r²SCAN relaxation (10 atoms, 250 k-points, 6 steps): 32 s on 4 vCPUs (Intel Xeon).", "r²SCAN relaxation (10 atoms, 576 k-points, 4 steps): 9 s on 16 vCPUs (Intel Xeon).", "r²SCAN single point with band energies (10 atoms, 300 k-points, bands at 163 k-points): 8 s on 16 vCPUs (Intel Xeon).", "Together these used 15 vCPU-minutes."]}}